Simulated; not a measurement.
{"formula": "Mn3N4", "space_group": "Pnma", "property": "relaxed structure and formation energy", "method": {"name": "r²SCAN", "program": "dft", "known_error": "On magnetic metals in our tests, it missed measured formation enthalpies by 0.08 eV per atom and volumes by 2% on average. Its competing phases and elements may have used any of our builds. Put on one zero, their energies agreed within 0.13 meV per atom in nine of ten, but about one magnetic run in fifty ended in another state."}, "notes": ["A learned potential took the relaxation's first steps, and DFT finished it. No distortion of lower symmetry was looked for, except any that an order of spins or orbitals brings, so the crystal may be unstable against one.", "The hull is built from a list of measured and predicted phases of these elements, in the same method. Most of those were relaxed by a learned potential and then loosely by DFT, which in a few left the potential's cell as it was.", "In our tests the cohesive energies of 22 transition metals missed by 0.4 eV per atom on average, and a compound carries its elements' errors in proportion.", "The states at the Fermi level are averaged over about 0.1 eV.", "A label such as Mn1 counts that element's sites, in the structure's order.", "The formation energy is relative to antiferromagnetic δ-Mn (lower in r²SCAN than its usual form) and N₂ molecules.", "r²SCAN can give a metal moments that are too large, or that the real one lacks, and can choose the wrong order."], "values": {"formation_energy_eV_per_atom": -0.321, "energy_above_hull_meV_per_atom": 185, "cohesive_energy_eV_per_atom": 4.44, "band_gap_eV": 0.0, "states_at_fermi_level_per_eV_per_atom": 0.19, "unenhanced_sommerfeld_coefficient_mJ_per_K2_per_mol_of_atoms": 0.45, "density_g_per_cm3": 5.49, "volume_Å3_per_atom": 9.55, "magnetic_order": "antiferromagnetic", "kind_of_order_is_decided_in_this_method": true, "net_moment_μB_per_formula_unit": 0.0, "dimensions_of_bonding": 3, "is_polar": false, "nearest_neighbours_Å": {"Mn–N": 1.79}, "neighbours": {"Mn1": "6 N (2 at 1.92 and 4 at 2.00 Å) and 6 Mn (2 at 2.62, 2 at 2.85 and 2 at 2.95 Å) [MnN₆ octahedron, angles 84 to 96°]", "Mn2": "4 N (3 at 1.79 and 1 at 1.81 Å) and 3 Mn (2 at 2.62 and 1 at 2.64 Å) [MnN₄ tetrahedron, angles 99 to 120°]", "Mn3": "6 N at 1.95 to 2.04 Å and 3 Mn (1 at 2.64 and 2 at 2.95 Å) [MnN₆ octahedron, angles 82 to 95°]", "N1": "4 Mn (1 at 1.81, 2 at 1.92 and 1 at 1.95 Å)", "N2": "4 Mn (1 at 1.79, 2 at 2.00 and 1 at 2.03 Å)", "N3": "4 Mn at 1.79 to 2.04 Å"}, "lowest_mixture_of_other_formulas": [{"formula": "MnN", "space_group": "Fm-3m", "share_of_atoms": 0.857, "formation_energy_eV_per_atom": -0.587, "structure_is_from": "the Materials Project"}, {"formula": "N2", "space_group": "Pa-3", "share_of_atoms": 0.143, "formation_energy_eV_per_atom": -0.016, "structure_is_from": "the Materials Project"}], "energy_above_that_mixture_meV_per_atom": 185}, "structure": {"cell": {"a": 9.836, "b": 5.701, "c": 4.769}, "sites": [["Mn", "4a", 0, 0, 0], ["Mn", "4c", 0.0929, 0.25, 0.4203], ["Mn", "4c", 0.2629, 0.25, 0.9928], ["N", "4c", 0.0884, 0.25, 0.7992], ["N", "4c", 0.4292, 0.25, 0.243], ["N", "8d", 0.1675, 0.0066, 0.2381]], "relaxed_in": "r²SCAN", "before_relaxation": {"source": "a calculated one from the Materials Project", "space_group": "Pnma", "cell": {"a": 9.85, "b": 5.728, "c": 4.681}, "sites": [["Mn", "4a", 0, 0, 0], ["Mn", "4c", 0.0873, 0.25, 0.4041], ["Mn", "4c", 0.2575, 0.25, 0.9946], ["N", "4c", 0.0864, 0.25, 0.7826], ["N", "4c", 0.4216, 0.25, 0.2499], ["N", "8d", 0.1678, 0.004, 0.2397]]}}, "notes_on_the_results": {"notes": ["Through its 6 N, Mn1 shares edges with 6 Mn, and corners with 6 Mn (Mn–N–Mn 121 to 130°). Through its 4 N, Mn2 shares edges with 3 Mn, and corners with 6 Mn (Mn–N–Mn 114 to 121°). Through its 6 N, Mn3 shares edges with 3 Mn, and corners with 12 Mn (Mn–N–Mn 114 to 133°).", "Another structure of this formula, one from the Materials Project in space group P6_3/m, lies 4 meV per atom below the crystal, which counts as a tie, and its volume is about 8% larger."]}, "run_times": {"relaxation_and_ground_state": ["The learned potential PET-OMat, first guess at the structure, which DFT may not use (28 atoms): 13 s on 4 vCPUs (AMD EPYC).", "r²SCAN single point, 42 runs (28 atoms): from 14 s (120 k-points, light settings) to 3.6 min (120 k-points, spin-polarised, light settings) on 4 vCPUs, summing to 46 min.", "r²SCAN single point, 30 runs (spin-polarised): from 10 s to 61 s (both of those: 28 atoms, 120 k-points, light settings) on 16 vCPUs, summing to 15 min.", "r²SCAN single point, 5 runs (28 atoms, 120 k-points, spin-polarised, light settings): 3 to 4 s each on one H100 GPU, summing to 19 s.", "r²SCAN relaxation (28 atoms, 150 k-points, spin-polarised, 6 steps): 92 s on 4 vCPUs (Intel Xeon 6975P-C).", "r²SCAN relaxation, 5 runs (spin-polarised): from 53 s (28 atoms, 144 k-points, 8 steps) to 2.5 min (28 atoms, 144 k-points, 10 steps) on 16 vCPUs (AMD EPYC), summing to 6.9 min.", "r²SCAN relaxation, 2 runs (28 atoms, 144 k-points, spin-polarised): 5 s (7 steps) and 9 s (10 steps) on one H100 GPU.", "r²SCAN single point with band energies (28 atoms, 336 k-points, bands at 258 k-points, spin-polarised): 2.7 min on 16 vCPUs (Intel Xeon).", "Together these used 9.7 vCPU-hours and 33 s of an H100."]}}